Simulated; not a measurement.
{"formula": "Zr2NiIr", "space_group": "P2_1/m", "property": "orbital make-up of the electronic states", "method": {"name": "r²SCAN, with Löwdin's projections of the states", "program": "our DFT code", "known_error": "In our tests on 61 crystals, our DFT code and VASP agreed within 0.05 eV on a centre and 1 point on a share nine times in ten, but another choice of orbitals often changes a share by 10 to 60% of itself, and typically moves a centre by 0.1 eV, or by 0.3 for an early metal's d and 0.7 for a metal's p."}, "notes": ["Our DFT code projects the states on free atoms' orbitals, made orthogonal by Löwdin's method, and our own script averages over energy, so counts and shares are approximate.", "A shell's centre is the mean energy of the middle 80% of its filled states, over all its element's atoms, and its marks are the means around their 10% and 90% points. Its count includes its share of the bonds, so a formally empty shell has one too.", "Energies are from the Fermi level, and states are counted down to −12 eV, or −17 for Zr 4d. A shell may have gaps between its marks, so its centre is a mean and needn't be a level. Weight in a distant band can pull a mark far out, and the centre too.", "Densities of states are of both spins, and are converged to about 5%, except beside narrow peaks and in dips. Those at the Fermi level are averaged over about 0.1 eV, so beside a steep edge they take in its tail.", "The rest of the states lies in shells that aren't named, such as most elements' outer s, or in no orbital, as between the atoms. Most metals' empty p shells aren't projected on, so their neighbours' counts and shares take in part of that weight.", "These states are calculated without spin–orbit coupling, which would split Ir 5d."], "values": {"filled_shells": {"Zr 4d": {"electrons_per_atom": 3.0, "centre_eV": -2.47, "lower_mark_eV": -4.6, "upper_mark_eV": -0.3}, "Ni 3d": {"electrons_per_atom": 8.8, "centre_eV": -1.97, "lower_mark_eV": -3.4, "upper_mark_eV": -1.2}, "Ir 5d": {"electrons_per_atom": 8.0, "centre_eV": -3.21, "lower_mark_eV": -4.3, "upper_mark_eV": -1.5}}, "states_at_the_fermi_level_per_eV_per_atom": 0.75, "mean_states_per_eV_per_atom_in_ranges_from_the_fermi_level": {"−1.5 to 0 eV": 0.83, "−0.3 to 0 eV": 0.82, "0 to 0.3 eV": 0.62, "0 to 1.5 eV": 0.71}, "shares_at_the_fermi_level_percent": {"Zr 4d": 60, "Ni 3d": 11, "Ir 5d": 8, "the rest": 21}, "states_at_the_fermi_level_per_eV_per_atom_of_its_element": {"Zr 4d": 0.9, "Ni 3d": 0.34, "Ir 5d": 0.23}}, "structure": {"cell": {"a": 5.297, "b": 4.189, "c": 6.632, "beta": 107.61}, "sites": [["Zr", "2e", 0.213, 0.25, 0.4317], ["Zr", "2e", 0.2227, 0.25, 0.933], ["Ni", "2e", 0.6766, 0.25, 0.3008], ["Ir", "2e", 0.6743, 0.25, 0.7873]], "relaxed_in": "r²SCAN", "starting_structure": "a calculated one from the Open Quantum Materials Database"}, "ground_state": {"method": "r²SCAN", "program": "our DFT code", "energy_above_hull_meV_per_atom": 0, "magnetic_order": "none"}, "notes_on_the_results": {"notes": ["Within 1.5 eV of the Fermi level the density of states, per eV and atom and averaged over about 0.1 eV, is highest (2.49) at the lower end of that range. Within 1.5 eV of the Fermi level it is lowest (0.48) at +0.40 eV."]}, "run_times": {"this_property": ["Our DFT code, r²SCAN single point with density of states (8 atoms, 378 k-points, 2,288-point k-mesh for the density of states): 32 s on 16 vCPUs (AMD EPYC)."]}}